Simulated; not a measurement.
{"film": "amorphous In–Zn oxide (In:Zn = 1:2)", "defect": "an oxygen vacancy", "method": "Plane-wave PAW DFT in VASP 6.6.1, with the potentials In_d, Ga_d_GW, Zn, O and H, at 450 eV, in a periodic amorphous cell of about 72 metal atoms, made self-consistent at the one k-point (¼, ¼, ¼). Each run begins with a rough one in PBEsol, which in a charged cell gives a BRMIX warning, as it starts from neutral atoms. Every run is a single point at a structure that r²SCAN relaxed in our DFT code, in a cell that a learned potential had quenched. A defect's structure is a minimum from a search about one site. It needn't be the lowest there, nor its charge the stable one. The cell has one defect for about 100 O, and a uniform background cancels any charge. Its O are matched to the perfect film's by the least movement, which also names any vacant site, and a distance from the defect is from the nearest of that site and its H. r²SCAN and LAK are meta-GGAs, and HSE06 is a screened hybrid. A quadrupole coupling, as NMR sees it, is C_Q = eQV_zz/h, where V_zz is the largest principal value in size of the electric field gradient at the nucleus, with the atoms at rest and no spin. η is that tensor's asymmetry, from 0 to 1, and near 1 the sign of C_Q means little. Q is 2.85783 for ²H, −25.58 for ¹⁷O, 772 for ¹¹⁵In, 107 for ⁷¹Ga and 122 for ⁶⁷Zn, in mb (Pyykkö, Mol. Phys. 116, 1328, 2018), the last good to 8%. The cores are frozen, so their polarisation is left out. The atoms described are any H, any hydroxyl's O, the nearest metal to any H on metal and, where electrons are trapped, the nearby metal or pair of metals whose spheres gain most s electrons in r²SCAN. Beside an H, those must also match the metals that hold the electrons in our DFT code. If that leaves no O or no metal, the most changed one is added, which is that within 4 Å whose 1s level the defect moves most, up or down. In, Ga and Zn count as bonded to O within 2.65, 2.35 and 2.5 Å, and to H within 2.45, 2.2 and 2.25, and H to O within 1.3.", "film's_making": "The film is modelled by 7 cubic, periodic and stoichiometric cells of 156 atoms, with no surface and no hydrogen of their own. A learned potential cooled each from a melt, at 10 K/ps from 1,900 to 700 K, at no pressure. 1 more of this film's cells was dropped for beginning to crystallise. r²SCAN relaxed the cells to zero pressure, though a cube keeps a shear stress of about 1 GPa, and aged them: it put a vacancy (neutral, and +2) or a proton at each O, or a hydride beside each metal atom, relaxed, undid that and relaxed again, and kept any form that was over 0.04 eV lower with no O–O or metal–metal bond. A wider search can still find lower ones. A sputtered or ALD film isn't made so, and its structure may differ.", "known_errors": "Against PySCF's r²SCAN with all electrons in 11 small molecules, the gradients at In, Ga and Zn were on average 10 to 12% too small with the usual potentials, and 2 to 4% with semicore ones, which free the next s and p shells. With either they were about 4% too small at O, and 3% too large at H. In four cells of amorphous InGaZnO₄, semicore potentials raised In's by 10%, Ga's by 9% and Zn's by 4%. No value here is corrected for that. In five defects' cells with the usual potentials, a cutoff of 600 eV or four k-points moved an element's in r²SCAN by under 1% on average. No larger cell was tried, and no second code has repeated a film.", "lab_check": "Against seven measured couplings of Zn, Ga and O in crystalline oxides and hydroxides, r²SCAN's median miss was 20%, which misses our bar of 15%, LAK's 20% and HSE06's 18%. r²SCAN's were 20 to 26% too small at three Ga, 43% at the one Zn, and up to 17% too large at three O. With semicore potentials, which we tried afterwards, its median miss was 18%. We found none at In or H, or in a film.", "series": "Quadrupole couplings: oxygen vacancies in amorphous In–Zn oxide (In:Zn = 1:2)", "cell": {"name": "cell 2, site 115", "atoms_with_no_defect": "In24 Zn48 O84", "side_Å": 12.53, "film's_density_g/cm³": 6.17}, "charge": "0", "metals_about_the_vacant_site_in_the_perfect_film": "In3Zn", "atoms_within_4_Å_of_the_defect_or_described_below,_by_their_numbers_in_this_cell,_xyz_in_Å": "the vacant site: 0.00 0.00 0.00; In 5: -1.18 -0.35 0.07; Zn 32: 0.65 -0.16 -1.99; In 6: 1.04 -1.21 1.69; O 75: -0.81 -2.05 1.32; O 146: -2.11 -1.35 -1.51; O 129: -2.70 0.65 1.08; O 131: 2.69 0.01 1.40; O 147: -0.57 2.47 -1.73; In 13: 2.83 1.27 -0.26; In 17: -0.58 3.13 0.21; O 140: 0.33 0.52 3.13; O 123: 1.50 2.76 0.73; O 81: 2.06 1.21 -2.21; O 120: 1.09 -2.10 -2.29; O 124: -0.56 0.11 -3.48; Zn 62: -2.33 0.30 -2.86; O 117: 2.32 -2.79 0.80; O 83: -1.04 2.86 2.26; In 7: -1.00 -2.92 -2.38; Zn 64: 1.69 -3.45 -0.92; In 8: 1.01 2.65 2.81", "about_this_form": ["This form is a minimum in r²SCAN, but not in HSE06. Relaxing it in HSE06 in our DFT code led to another structure, with a move of 0.6 Å and a formation energy about 0.1 eV lower. All values here, HSE06's included, are at r²SCAN's structure.", "In r²SCAN this form's highest filled level lies 0.3 to 0.7 eV under the conduction edge. "], "nuclei": [{"nucleus": "¹⁷O of atom 146", "is": "the most changed O within 4 Å", "neighbours_(and_how_many_O_each_metal_has)": "Zn at 2.03 Å (5 O), In at 2.09 Å (3 O), In at 2.11 Å (5 O), Zn at 2.14 Å (4 O)", "from_the_defect_Å": 2.93, "in_the_perfect_film": "In at 2.04 Å (5 O), Zn at 2.06 Å (5 O), Zn at 2.12 Å (4 O), In at 2.13 Å (5 O)", "moved_from_there_Å": 0.1, "in_the_perfect_film_in_r²SCAN": {"C_Q_MHz": 2.85, "η": 0.18}, "C_Q_MHz": {"r²SCAN": 2.73, "LAK": 2.48, "HSE06": 2.91}, "η": {"r²SCAN": 0.85, "LAK": 0.93, "HSE06": 0.86}}, {"nucleus": "¹¹⁵In of atom 5", "is": "a metal with a share of the trapped electrons", "neighbours": "O at 2.08, 2.09 and 2.14 Å; nearest metal Zn at 2.77 Å", "from_the_defect_Å": 1.24, "in_the_perfect_film": "O at 2.03, 2.04, 2.08, 2.22 and 2.35 Å; nearest metal Zn at 2.86 Å", "moved_from_there_Å": 1.17, "s_electrons_gained_in_r²SCAN": 0.14, "in_the_perfect_film_in_r²SCAN": {"C_Q_MHz": 259, "η": 0.47}, "C_Q_MHz": {"r²SCAN": -159, "LAK": -176, "HSE06": -178}, "η": {"r²SCAN": 0.71, "LAK": 0.66, "HSE06": 0.65}}, {"nucleus": "⁶⁷Zn of atom 32", "is": "a metal with a share of the trapped electrons", "neighbours": "O at 1.93, 1.98 and 2.01 Å; nearest metal In at 2.77 Å", "from_the_defect_Å": 2.1, "in_the_perfect_film": "O at 1.94, 1.99, 2.02 and 2.03 Å; nearest metal Zn at 3.05 Å", "moved_from_there_Å": 0.09, "s_electrons_gained_in_r²SCAN": 0.04, "in_the_perfect_film_in_r²SCAN": {"C_Q_MHz": -12.8, "η": 0.64}, "C_Q_MHz": {"r²SCAN": 18.4, "LAK": 17.8, "HSE06": 18.0}, "η": {"r²SCAN": 0.19, "LAK": 0.19, "HSE06": 0.19}}], "other_atoms_within_4_Å": {"columns": "the atom (and its neighbours), its distance from the defect in Å, C_Q in MHz in the perfect film in r²SCAN, the same here in r²SCAN, LAK and HSE06, and η here in r²SCAN", "rows": ["In 6 (5 O, was 6 O) 2.33 255 -230 -229 -246 0.73", "O 75 (In2Zn) 2.57 3.82 3.95 3.70 4.18 0.98", "O 129 (In2Zn, was In3Zn) 2.98 2.65 5.48 5.15 5.66 0.28", "O 131 (In2Zn2) 3.03 2.27 3.03 2.86 3.15 0.20", "O 147 (In2Zn) 3.07 -3.78 -3.43 -3.26 -3.66 0.64", "In 13 (5 O) 3.11 194 186 185 196 0.56", "In 17 (5 O, was 6 O) 3.19 -221 249 246 263 0.76", "O 140 (In4) 3.19 4.49 4.58 4.31 4.88 0.50", "O 123 (In3Zn) 3.22 -1.69 -1.45 -1.29 -1.64 0.95", "O 81 (In3Zn) 3.25 -2.13 -2.37 -2.18 -2.49 0.38", "O 120 (InZn3) 3.29 1.30 1.28 1.10 1.23 0.72", "O 124 (Zn3) 3.53 4.59 4.98 4.76 5.13 0.28", "Zn 62 (4 O) 3.70 -27.3 29.0 29.6 29.5 0.68", "O 117 (InZn3) 3.72 -2.37 1.93 1.91 -1.90 0.96", "O 83 (In3Zn) 3.79 3.28 4.95 4.58 5.22 0.12", "In 7 (5 O) 3.90 188 -150 -148 -159 0.76", "Zn 64 (4 O) 3.95 18.9 18.1 18.6 18.5 0.88", "In 8 (6 O) 3.99 -172 -189 -188 -197 0.60"]}, "run_times": ["r²SCAN ground state, with core levels and field gradients, in VASP, 2 runs (155 to 156 atoms): 508 to 596 s each on 16 vCPUs (AMD EPYC).", "LAK ground state, with core levels and field gradients, in VASP (155 atoms): 656 s on 16 vCPUs (AMD EPYC).", "HSE06 ground state, with core levels and field gradients, in VASP (155 atoms): 1,928 s on 16 vCPUs (Intel Xeon)."]}